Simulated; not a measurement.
{"formula": "Zr(HPO3)2", "space_group": "P-3m1", "property": "lattice thermal conductivity", "of": {"temperature_K": 300}, "method": {"name": "harmonic phonons by finite displacements in r²SCAN+rVV10", "program": "Our DFT code for the forces and phonopy 4.13 for the interpolation, with our own scripts for the force constants and sums", "known_error": "In our tests of r²SCAN, 11 of 136 crystals with a measured structure had an imaginary mode, and in 7 crystals whose lowest mode was at 20i to 73i cm⁻¹, VASP's lay within 9 cm⁻¹ of it."}, "notes": ["The remaining notes are on the crystal's structure and ground state.", "The gap in r²SCAN+rVV10 is typically 20 to 30% too narrow, by our tests."], "caution": "Some of these results are doubtful; see the notes after them.", "values": {"conductivity_W_per_m_K": null}, "structure": {"cell": {"a": 5.466, "c": 5.241}, "sites": [["Zr", "1a", 0, 0, 0], ["H", "2d", "1/3", "2/3", 0.4232], ["P", "2d", "1/3", "2/3", 0.6895], ["O", "6i", 0.1796, 0.8204, 0.7746]], "relaxed_in": "r²SCAN+rVV10", "starting_structure": "a measured one from the Crystallography Open Database"}, "ground_state": {"method": "r²SCAN+rVV10", "program": "our DFT code", "energy_above_hull_meV_per_atom": 0, "magnetic_order": "none"}, "notes_on_the_results": {"notes": ["No conductivity was calculated, since the Boltzmann equation needs every phonon to be real.", "There are imaginary modes at 1 of the 6 wavevectors that were calculated. The lowest calculated mode is 32i cm⁻¹ at Γ. It has 100% of its kinetic energy on O, and moves the atoms mostly perpendicular to c. O moves furthest. So the crystal would distort at 0 K, unless zero-point motion prevents it. Heat can make such a structure stable, which harmonic phonons can't show.", "The remaining notes are on the crystal's structure and ground state.", "Its cell's c ends 6% shorter than in the measured structure from which it began. The calculation leaves out thermal and zero-point expansion."]}, "run_times": {"this_property": ["Our DFT code, r²SCAN+rVV10 single point (11 atoms, 144 k-points): 8 s on 4 vCPUs (AMD EPYC).", "Our DFT code, r²SCAN+rVV10 single point, 52 runs: from 5 s (11 atoms, 144 k-points) to 36 s (44 atoms, 36 k-points) on 16 vCPUs (AMD EPYC), summing to 13 min.", "Our DFT code, r²SCAN DFPT permittivity and Born charges with their ground state (11 atoms, 5×5×5 k-mesh, further k-points of its own for the field's response): 6 s on 16 vCPUs (AMD EPYC).", "phonopy, phonon spectrum and thermal properties from given force constants (11 atoms): 11 s on 4 vCPUs (Intel Xeon).", "phonopy, phonon density of states from given force constants (11 atoms): 4 s on 4 vCPUs (Intel Xeon).", "Together these used 3.4 vCPU-hours."]}}